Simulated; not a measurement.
{"formula": "Zn3BeTe4", "space_group": "P-43m", "property": "point defect", "of": {"defect": "Li on Zn's site"}, "method": {"name": "HSE06 supercell at one k-point, with the atoms held where r²SCAN+rVV10 left them after a search in PBEsol, and corrected for its size", "program": "VASP 6.6.1, with our DFT code for the band gap and the permittivities, and pydefect 0.10.1 for the correction"}, "notes": ["Charges from +3 to −1 were calculated, in a supercell of 48 atoms whose images lie 10.3 Å apart. There, at one mean-value k-point, away from Γ, VASP relaxed 16 defect structures with PBEsol, and then, with r²SCAN+rVV10, the best at each charge that the defect held. A relaxation stops, often at its first step in the second functional, once it is predicted to gain under 4 meV more in the first or 8 meV in the second, and that gain is counted. One that runs out of steps may have up to 50 meV left. The size correction (after Kumagai and Oba) uses a static permittivity of 9.8.", "Only the nearest neighbours are listed, so longer bonds may be left out.", "The remaining notes are on the crystal's structure and ground state.", "The gap in r²SCAN+rVV10 is typically 20 to 30% too narrow, by our tests.", "With spin–orbit coupling a gap in r²SCAN+rVV10 is usually too narrow, so it needn't be nearer the real one than the gap without."], "caution": "Some of these results are doubtful; see the notes after them.", "values": {"host_band_gap_eV": 2.78, "stable_charges": [0, -1], "transition_levels": [{"charges": "0/-1", "above_valence_band_eV": 0.1, "below_conduction_band_eV": 2.68, "kind": "shallow acceptor"}]}, "structure": {"cell": {"a": 5.972}, "sites": [["Zn", "3c", 0, 0.5, 0.5], ["Be", "1a", 0, 0, 0], ["Te", "4e", 0.2393, 0.2393, 0.2393]], "relaxed_in": "r²SCAN+rVV10", "starting_structure": "a calculated one, made by putting other elements into a structure from the Materials Project or the Crystallography Open Database and relaxing it with the learned potential PET-OMat"}, "ground_state": {"method": "r²SCAN+rVV10", "program": "our DFT code", "energy_above_hull_meV_per_atom": 12, "magnetic_order": "none"}, "notes_on_the_results": {"notes": ["VASP then ran HSE06 on two of the defect's structures and on the perfect cell, with the atoms held. Those are the states that were stable in r²SCAN or might become so, and the hybrid hasn't tested any other charge. The valence-band top is the perfect cell's highest level, moved by r²SCAN's step from its k-point to the true top, and the gap of 2.8 eV is HSE06's by our DFT code. These values leave out spin–orbit coupling, which narrows the ground state's gap by 0.28 eV.", "As the Fermi level rises through the gap, the defect's charge goes from 0 to −1. (0/−1) is shallow: no deeper state of its hole was found, and a hydrogen-like model with a calculated band mass of 0.67 free-electron masses binds it by roughly 0.095 eV. No positive state was found to be stable in the gap.", "Counting from the valence-band top, the study from r²SCAN+rVV10's energies, in the same gap, has (0/−1) shallow, about 0.095 eV from the valence-band top by a hydrogen-like model.", "At a charge of −1, it has 4 Te at 2.64 Å, where Zn had 4 Te at 2.63 Å.", "A shallow level's depth isn't the hybrid's own, since the model takes its mass and permittivity from the study in r²SCAN. HSE06 often makes so wide a gap too narrow, by a few tenths of an eV or, in the widest, by over 2 eV, so levels may lie further from one edge or both than is given, and one just inside the true gap may be missed."], "on_the_method": {"known_error": "Only two deep acceptors' levels were checked, which were 0.06 and 0.13 eV deeper than measured."}}, "run_times": {"this_property": ["Our DFT code, r²SCAN single point, 2 runs (8 atoms): 6 s (54 k-points) and 8 s (256 k-points) on 4 vCPUs (AMD EPYC).", "Our DFT code, r²SCAN single point with band energies, 2 runs (8 atoms, 54 k-points): 5 s (bands at 4 k-points) and 8 s (bands at 19 k-points) on 4 vCPUs (AMD EPYC).", "Our DFT code, HSE06 single point (8 atoms, 54 k-points): 18 s on 16 vCPUs (AMD EPYC).", "Our DFT code, r²SCAN single point with band energies (8 atoms, 5×5×5 k-mesh, bands at 4 k-points): 9 s on 4 vCPUs (AMD EPYC).", "Our DFT code, r²SCAN DFPT Γ-point phonons, permittivity and Born charges with their ground state (8 atoms, 5×5×5 k-mesh, further k-points of its own for the field's response): 93 s on 4 vCPUs (Intel Xeon Platinum 8124M).", "pydefect, finite-size charge corrections, 17 runs: 2 to 3 s each on 4 vCPUs (Intel Xeon), summing to 37 s.", "Its runs, timed or not, include those on the perfect crystal, and the semilocal search for the defect's structures."]}}